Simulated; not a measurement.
{"formula": "La6CuSn2", "space_group": "P-62m", "property": "relaxed structure and formation energy", "method": {"name": "r²SCAN", "program": "dft", "known_error": "On alloys and other crystals with few anions or none in our tests, it missed measured formation enthalpies by 0.05 eV per atom and volumes by 1.5% on average. Its competing phases and elements may have used any of our builds. Put on one zero, their energies agreed within 0.13 meV per atom in nine of ten, but about one magnetic run in fifty ended in another state."}, "notes": ["A learned potential took the relaxation's first steps, and DFT finished it. No distortion of lower symmetry was looked for, except any that an order of spins or orbitals brings, so the crystal may be unstable against one.", "The values with spin–orbit coupling rest on a further run, with no atom moved and the spins started along c. All the others leave it out.", "The hull is built from a list of measured and predicted phases of these elements, in the same method. Most of those were relaxed by a learned potential and then loosely by DFT, which in a few left the potential's cell as it was.", "In our tests the cohesive energies of 22 transition metals missed by 0.4 eV per atom on average, and a compound carries its elements' errors in proportion.", "The states at the Fermi level are averaged over about 0.1 eV.", "A label such as La1 counts that element's sites, in the structure's order.", "The formation energy is relative to double hcp La, fcc Cu and grey Sn.", "Our list of phases has no other structure of this formula, so none was compared.", "r²SCAN puts grey tin, the reference for Sn, about 0.1 eV per atom too far below white tin, the metal (against the real difference in Mehl et al., arXiv:2010.07168). So a metal's formation energy can be about 0.1 eV too high for each Sn atom, as our fit to measured intermetallics also finds, with a wide scatter. That changes its energy above the hull only where elemental Sn is a competing phase.", "r²SCAN can give a metal moments that are too large, or that the real one lacks, and can choose the wrong order."], "values": {"formation_energy_eV_per_atom": -0.522, "energy_above_hull_meV_per_atom": 10, "cohesive_energy_eV_per_atom": 4.3, "band_gap_eV": 0.0, "states_at_fermi_level_per_eV_per_atom": 0.75, "unenhanced_sommerfeld_coefficient_mJ_per_K2_per_mol_of_atoms": 1.78, "density_g_per_cm3": 6.6, "volume_Å3_per_atom": 31.71, "magnetic_order": "ferromagnetic", "kind_of_order_is_decided_in_this_method": true, "net_moment_μB_per_formula_unit": 1.43, "formation_energy_with_spin_orbit_eV_per_atom": -0.523, "band_gap_with_spin_orbit_eV": 0.0, "states_at_fermi_level_with_spin_orbit_per_eV_per_atom": 0.76, "dimensions_of_bonding": 3, "is_polar": false, "nearest_neighbours_Å": {"La–Cu": 2.96, "La–Sn": 3.4}, "neighbours": {"La1": "4 Sn at 3.40 Å, 1 Cu at 3.69 Å and 6 La (2 at 3.71 and 4 at 3.95 Å)", "La2": "2 Cu at 2.96 Å, 8 La (2 at 3.18, 2 at 3.71 and 4 at 3.95 Å) and 2 Sn at 3.40 Å", "Cu": "9 La (6 at 2.96 and 3 at 3.69 Å)", "Sn": "9 La at 3.40 Å [tricapped trigonal prism]"}, "lowest_mixture_of_other_formulas": [{"formula": "La5Sn3", "space_group": "P6_3/mcm", "share_of_atoms": 0.444, "formation_energy_eV_per_atom": -0.832, "structure_is_from": "the Materials Project"}, {"formula": "La2Cu", "space_group": "Pnma", "share_of_atoms": 0.333, "formation_energy_eV_per_atom": -0.115, "structure_is_by_analogy": true}, {"formula": "La3Sn", "space_group": "Pm-3m", "share_of_atoms": 0.222, "formation_energy_eV_per_atom": -0.556, "structure_is_from": "the Materials Project"}], "energy_above_that_mixture_meV_per_atom": 10}, "structure": {"cell": {"a": 8.422, "c": 4.646}, "sites": [["La", "3f", 0.4376, 0, 0], ["La", "3g", 0.7817, 0, 0.5], ["Cu", "1a", 0, 0, 0], ["Sn", "2d", "1/3", "2/3", 0.5]], "relaxed_in": "r²SCAN", "before_relaxation": {"source": "a calculated one from the Alexandria database", "space_group": "P-62m", "cell": {"a": 8.44, "c": 4.614}, "sites": [["La", "3f", 0.4341, 0, 0], ["La", "3g", 0.7759, 0, 0.5], ["Cu", "1a", 0, 0, 0], ["Sn", "2d", "1/3", "2/3", 0.5]]}}, "run_times": {"relaxation_and_ground_state": ["The learned potential PET-MAD, first guess at the structure, which DFT may not use (9 atoms): 10 s on 4 vCPUs (AMD EPYC).", "r²SCAN single point, 8 runs (9 atoms): from 12 s (225 k-points, light settings) to 90 s (360 k-points, spin-polarised, light settings) on 4 vCPUs (AMD EPYC), summing to 7.1 min.", "r²SCAN single point, 9 runs (spin-polarised): from 26 s (9 atoms, 225 k-points, light settings) to 3.8 min (18 atoms, 180 k-points, light settings) on 16 vCPUs (AMD EPYC), summing to 19 min.", "r²SCAN relaxation, 5 runs (spin-polarised): from 31 s (9 atoms, 225 k-points, 5 steps) to 4.7 min (18 atoms, 198 k-points, 3 steps) on 16 vCPUs (AMD EPYC), summing to 16 min.", "r²SCAN single point (18 atoms, 5×5×5 k-mesh, spin-polarised, light settings): 1.9 min on 16 vCPUs (AMD EPYC).", "r²SCAN single point with band energies (9 atoms, 324 k-points, bands at 224 k-points, spin-polarised): 1.9 min on 16 vCPUs (AMD EPYC).", "r²SCAN single point with density of states (9 atoms, 64 k-points, 512-point k-mesh for the density of states, spin-polarised): 45 s on 16 vCPUs (AMD EPYC).", "r²SCAN+SOC single point with density of states (9 atoms, 64 k-points, 512-point k-mesh for the density of states): 3.4 min on 16 vCPUs (AMD EPYC).", "Together these used 12 vCPU-hours."]}}